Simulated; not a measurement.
{"formula": "NbV", "space_group": "Pm-3m", "property": "Bader charges", "method": {"name": "r²SCAN, with Bader's analysis of the density", "program": "our DFT code", "known_error": "In our tests on over 100 crystals, our DFT code's and VASP's mean charges of an element differed by 0.01 e in the median, and by about 0.3 e at most, in perchlorates, where our DFT code's match a calculation with all the electrons."}, "notes": ["A Bader charge is not an oxidation state: in a salt it's usually smaller, and in an alloy it also counts how the atoms share the space.", "Our own script averages the atoms' charges, and gives any maximum of the density on a bond between two like atoms of a non-metal or metalloid to those atoms.", "Electrons between the atoms, as in an electride, count as an atom's unless the density has a maximum there.", "The remaining notes are on the crystal's structure and ground state.", "r²SCAN can give a metal moments that are too large, or that the real one lacks, and can choose the wrong order."], "structure": {"cell": {"a": 3.178}, "sites": [["Nb", "1a", 0, 0, 0], ["V", "1b", 0.5, 0.5, 0.5]], "relaxed_in": "r²SCAN", "starting_structure": "a calculated one from the Open Quantum Materials Database"}, "values": {"mean_charges_e": {"Nb": -0.14, "V": 0.14}, "mean_basin_volumes_Å3": {"Nb": 18.4, "V": 13.7}}, "ground_state": {"method": "r²SCAN", "program": "our DFT code", "energy_above_hull_meV_per_atom": 77, "magnetic_order": "antiferromagnetic"}, "run_times": {"this_property": ["Our DFT code, r²SCAN single point with Bader charges (4 atoms, 15×15×15 k-mesh, spin-polarised): 17 s on 4 vCPUs (Intel Xeon)."]}}